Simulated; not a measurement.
{"formula": "UTe2Br2", "space_group": "C2/m", "property": "magnetic ground state among collinear orders", "method": {"name": "r²SCAN+rVV10", "program": "dft", "known_error": "On compounds of Ce, Yb and the actinides in our tests, it told rightly whether a magnet has a net moment or is an antiferromagnet in 29 of 41, and gave moments to 30 of 43 that have no magnetic order. Its competing phases and elements may have used any of our builds. Put on one zero, their energies agreed within 0.13 meV per atom in nine of ten, but about one magnetic run in fifty ended in another state."}, "notes": ["The moments are spins alone, and a site's is that within a sphere whose radius is about 0.4 of its atom's shortest bond.", "The values with spin–orbit coupling rest on a further run, with no atom moved and the spins started along c. All the others leave it out. A small change in an actinide's spin doesn't show that the coupling matters little.", "A partly filled 5f shell has several states in r²SCAN, and a calculation can end in one that is up to 0.1 eV per atom above the lowest, with another gap and another ranking of the magnetic orders.", "The moments on uranium are the spins alone, without the orbital moment, which opposes the spin and is usually as large or larger. The real moments on uranium, and their order, may be quite different, or they may vanish.", "r²SCAN puts the filled 5f levels of uranium too high and the empty ones too low, so the real gap may be much wider than r²SCAN's, as it was by 1.5 to 2 eV in our tests of three dioxides."], "caution": "Some of these results are doubtful; see the notes after them.", "values": {"magnetic_order": "antiferromagnetic", "kind_of_order_is_decided_in_this_method": true, "net_moment_μB_per_formula_unit": 0.0, "site_moments_μB": {"U": [2.15, -2.15]}, "with_spin_orbit": {"sizes_of_spin_moments_μB": {"U": 2.0}}, "without_it_on_the_same_k_points": {"sizes_of_spin_moments_μB": {"U": 2.15}}, "list_of_orders": [{"order": "spins opposed in all of the U–U pairs at 4.12 Å, none at 4.56 Å and none at 7.40 Å", "energy_meV_per_magnetic_atom": -11.8}, {"order": "the ground state's order (spins opposed in all of the U–U pairs at 4.12 Å, none at 4.56 Å and all at 7.40 Å)", "energy_meV_per_magnetic_atom": -11.8}, {"order": "spins opposed in all of the U–U pairs at 4.12 Å, half at 4.56 Å and 1/4 at 7.40 Å", "energy_meV_per_magnetic_atom": -11.3}, {"order": "spins opposed in all of the U–U pairs at 4.12 Å, all at 4.56 Å and half at 7.40 Å", "energy_meV_per_magnetic_atom": -10.6}, {"order": "parallel spins", "energy_meV_per_magnetic_atom": 0}]}, "structure": {"cell": {"a": 7.239, "b": 13.854, "c": 7.379, "beta": 113.2}, "sites": [["U", "4g", 0, 0.1501, 0], ["Te", "4i", 0.1371, 0, 0.3545], ["Te", "4i", 0.3589, 0, 0.1319], ["Br", "8j", 0.2159, 0.2135, 0.7521]], "relaxed_in": "r²SCAN+rVV10", "starting_structure": "a calculated one, made by putting other elements into a structure from the Materials Project or the Crystallography Open Database and relaxing it with the learned potential PET-OMat"}, "ground_state": {"method": "r²SCAN+rVV10", "program": "dft", "energy_above_hull_meV_per_atom": 22}, "notes_on_the_results": {"notes": ["By their coarse meshes of k-points, the list's energies can be several meV off.", "Spins are opposed in all of the U–U pairs at 4.16 Å and in none at 4.56 Å.", "This is the lowest state found from 18 collinear starts. The list's distances and energies, per U, are from rougher runs with fewer k-points, on the structure relaxed from parallel spins. With the two compared states relaxed and with the full k-points, this state lies 13.6 meV per U below parallel spins. The list leaves out further states, from −10.1 up."]}}